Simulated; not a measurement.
{"formula": "MgMoO4·H2O", "space_group": "P-1", "property": "point defect", "of": {"defect": "Mg vacancy"}, "method": {"name": "r²SCAN supercell at one k-point, searched from several starting structures in PBEsol, corrected for its size, and set against HSE06's band edges", "program": "VASP 6.6.1, with our DFT code for the band edges and the permittivity, and pydefect 0.10.1 for the correction"}, "notes": ["Charges from +4 to −2 were calculated, in a supercell of 90 atoms whose images lie 9.8 Å apart. There, at one mean-value k-point, away from Γ, VASP relaxed 64 defect structures with PBEsol, and then, with r²SCAN, the best at each charge that the defect held. A relaxation stops, often at its first step in the second functional, once it is predicted to gain under 4 meV more in the first or 8 meV in the second, and that gain is counted. One that runs out of steps may have up to 50 meV left. The size correction (after Kumagai and Oba) uses a static permittivity of 5.4 to 7.4 by axis.", "Only the nearest neighbours are listed, so longer bonds may be left out.", "The remaining notes are on the crystal's structure and ground state.", "In a wide-gap oxide of Ti, V, Nb, Ta, Mo or W, the gap in r²SCAN is typically 0 to 15% below the measured edge of absorption, by our tests."], "caution": "Some of these results are doubtful; see the notes after them.", "values": {"stable_charges": null, "transition_levels": null, "formation_energy_with_fermi_level_at_valence_band_top_eV": null, "formation_energy_with_fermi_level_in_mid_gap_eV": null}, "structure": {"cell": {"a": 5.656, "b": 5.832, "c": 6.889, "alpha": 100.8, "beta": 95.12, "gamma": 106.34}, "sites": [["Mg", "2i", 0.1405, 0.2092, 0.1937], ["Mo", "2i", 0.2449, 0.3787, 0.7489], ["O", "2i", 0.1202, 0.1386, 0.8758], ["O", "2i", 0.1428, 0.2687, 0.4944], ["O", "2i", 0.1425, 0.6342, 0.8303], ["O", "2i", 0.4085, 0.0295, 0.2173], ["O", "2i", 0.4243, 0.5292, 0.2066], ["H", "2i", 0.3691, 0.8525, 0.1895], ["H", "2i", 0.424, 0.9057, 0.8126]], "relaxed_in": "r²SCAN", "starting_structure": "a measured one from the Crystallography Open Database"}, "ground_state": {"method": "r²SCAN", "program": "our DFT code", "energy_above_hull_meV_per_atom": 0, "magnetic_order": "none"}, "notes_on_the_results": {"notes": ["The band edges are HSE06's, by our DFT code, 5.7 eV apart. Aligned by the mean electrostatic potential, HSE06's valence-band top lies 0.74 eV below r²SCAN's, and its conduction-band bottom 0.38 eV above r²SCAN's, whose gap is 4.57 eV with the supercell's settings. Unless it is said below, a deep level stays put while those edges move, so its depth changes by that edge's shift.", "The defect's levels aren't settled, since at a charge of +2 a run didn't finish or didn't settle.", "The study goes on without counting those runs of the defect, so none of the numbers below is settled. As the Fermi level rises through the gap, the defect's charge goes from +3 to +1, then 0, then −2. (+3/+1) lies 0.51 eV above the valence-band top and 5.18 eV below the conduction-band bottom. It takes more than one electron at once (negative U), and there the charge +2 lies 0.18 eV higher. (+1/0) lies 1.77 eV above the valence-band top and 3.93 eV below the conduction-band bottom. (0/−2) lies 2.39 eV above the valence-band top and 3.31 eV below the conduction-band bottom. It takes more than one electron at once (negative U), and there the charge −1 lies 0.56 eV higher.", "At a charge of −2, one O atom nearby moves 1.1 Å away from the site, and then has 2 H at 0.97 Å. At a charge of 0, one O atom nearby moves 3.0 Å, into the empty site, and then has 1 O at 1.49 Å, while one other O atom moves 2.5 Å. At a charge of +1, with one unpaired electron and 91% of the atoms' spin on two O, one O atom nearby moves 3.0 Å, into the empty site, and then has 1 O at 1.35 Å, while one other O atom moves 2.6 Å. At a charge of +3, with one unpaired electron and 91% of the atoms' spin on three O, one H atom nearby moves 4.0 Å, into the empty site, and then has 1 O at 0.99 Å, while one other H atom moves 2.4 Å towards the site, and 3 atoms have between them formed 2 O–O bonds of 1.35 Å.", "Formation energy, not settled: 2.59 eV with the Fermi level in mid-gap (0.71 eV at the valence-band top and −3.10 eV at the conduction-band bottom), under the conditions of growth that favour the defect most, with a chemical potential, counted from the element at 0 K, of −5.66 eV for Mg, in equilibrium with O₂ gas at 1000 K and 1 bar, solid MoO₃ from the Materials Project and solid MoO₃·2H₂O from the Materials Project. Under the conditions that favour it least, it costs 1.12 eV more. Where the energy is below zero, the defect would form until it had moved the Fermi level.", "At a charge of +1 the defect can capture an electron from the conduction-band bottom, which frees 3.93 eV. Its luminescence isn't settled, since its levels aren't, so these numbers are only for information. The atoms then move, by 2.1 amu^½ Å in mass-weighted distance, and give 1.40 eV to phonons, so the emission peaks at 2.53 eV. Of that relaxation, 0.35 eV is the correction for the cell's size, mostly for the ions' polarisation beyond it. The motion and its forces are only those within the cell. By the forces that set off that motion, the phonons' mean energy is 104 meV, and so the Huang–Rhys factor is 13. That makes the band 0.90 eV wide at half its height in the cold, and 0.92 eV at 300 K. The two states' parabolas cross 1.1 eV up, which is the classical barrier to capture without light. Any error in HSE06's gap passes into these energies.", "At a charge of +3 and +2 at least one starting structure didn't settle, or rearranged the whole cell, and is left out. At a charge of 0 or above, the vacancy's holes can bond the anions around it in many ways. So further starting structures brought those anions together, or moved one towards the empty site. The most promising new structures, if any, were also relaxed in r²SCAN, and count where it finds them clearly lower. A still lower one isn't ruled out."], "on_the_method": {"known_error": "This sort of defect wasn't checked systematically, but donors' levels deeper than 0.1 eV were 0.4 eV from measured ones on average, and anion vacancies' 0.6 eV; formation energies were 0.5 eV off for Schottky and Frenkel pairs, nearly all in halides, and a like calculation of neutral oxygen vacancies was 0.8 eV off."}}, "run_times": {"this_property": ["Our DFT code, r²SCAN single point (18 atoms, 48 k-points): 9 s on 4 vCPUs (AMD EPYC).", "Our DFT code, HSE06 single point with band energies (18 atoms, 30 k-points, bands at 4 k-points): 66 s on 16 vCPUs (AMD EPYC).", "Our DFT code, r²SCAN single point with band energies (18 atoms, 100 k-points, bands at 4 k-points): 9 s on 16 vCPUs (AMD EPYC).", "Our DFT code, r²SCAN DFPT Γ-point phonons, permittivity and Born charges with their ground state (18 atoms, 48 k-points, further k-points of its own for the field's response): 34 s on 16 vCPUs (AMD EPYC).", "pydefect, finite-size charge corrections, 52 runs: 2 to 3 s each on 4 vCPUs, summing to 1.9 min.", "Its runs, timed or not, include those on the perfect crystal, and any on an element, but not those behind its hull of competing phases."]}}